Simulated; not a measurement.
{"formula": "MnAlGe", "space_group": "P4/nmm", "property": "dilute substitutional solute", "of": {"solute": "Co"}, "method": {"name": "r²SCAN supercell, relaxed in a fixed cell and corrected for its strain", "program": "dft", "known_error": "In pure non-magnetic metals, plain r²SCAN missed 22 measured heats of solution by 0.13 eV on average and up to 0.5, 32 changes of volume by 0.6 Å³ and up to 3.8, with transition metals' the worst, and 18 bindings with a vacancy by 0.07 eV and up to 0.2, and all three heats at saturation were 0.3 to 0.7 eV too high; no compound was checked; no magnet was checked in this functional."}, "notes": ["One atom of Co took the place of one of Mn or Al or Ge in a ferromagnetic supercell of 48 atoms that repeats every 9.8 Å, and the atoms were relaxed in the fixed cell. Each of three unlike sites was calculated.", "The remaining notes are on the crystal's structure and ground state.", "r²SCAN can give a metal moments that are too large, or that the real one lacks, and can choose the wrong order."], "structure": {"origin_choice": 2, "cell": {"a": 3.859, "c": 5.981}, "sites": [["Mn", "2a", 0.75, 0.25, 0], ["Al", "2c", 0.25, 0.25, 0.2997], ["Ge", "2c", 0.25, 0.25, 0.7182]], "relaxed_in": "r²SCAN", "starting_structure": "a measured one from the Crystallography Open Database"}, "values": {"replaces": "Mn", "heat_of_solution_from_its_element_eV": -0.2, "chemical_potential_of_the_replaced_atom_for_that_heat_from_its_element_eV": -0.49, "heat_of_solution_at_saturation_eV": 0.72, "change_of_volume_Å3_per_solute_atom": -0.2, "solute_moment_μB": -1.0}, "ground_state": {"method": "r²SCAN", "program": "dft", "energy_above_hull_meV_per_atom": 20, "magnetic_order": "ferromagnetic"}, "notes_on_the_results": {"notes": ["Its heat of solution on Mn is −0.20 eV, counted from ferromagnetic fcc Co (space group Fm-3m, lower in r²SCAN than its usual form), so dissolving it gives off heat. That is for the growth of the host that favours the solute most, with a chemical potential, counted from the element at 0 K, of −0.49 eV for Mn, in equilibrium with solid MnAl from the Materials Project and solid Mn₃Al₅ from Alexandria. The heat would be 0.24 eV on Al and 0.51 eV on Ge, in the growth that favours each. So those differences needn't be site preferences. The Co prefers the site of Mn to that of Al by 0.61 eV where the host is grown poorest in Mn or Ge, and the site of Mn to that of Al by 0.25 eV where it is poorest in Al. At saturation the heat on Mn is 0.72 eV, with chemical potentials, counted from the elements at 0 K, of −0.84 eV for Co and −0.41 eV for Mn, in equilibrium with solid MnAl from the Materials Project and solid CoAl from the Materials Project. The higher the heat at saturation, the less dissolves. r²SCAN puts the magnetic metal Co too low in energy beside many of its compounds, so a heat that is counted from it may be some tenths of an eV too high, above all where the solute loses its moment.", "With the Co on Mn, relaxing moves the nearest atoms: 4 Ge by 0.06 Å inwards; 4 Al by 0.06 Å inwards; 4 Mn by 0.05 Å outwards. The Co stays on the site, and as nearest neighbours has 4 Ge at 2.50 Å, 4 Al at 2.57 Å and 4 Mn at 2.78 Å. By the cell's stress and the host's bulk modulus, each atom of Co would hardly change the crystal's volume, by −0.2 Å³. The Co has a moment of 0.99 μB, against the host's. It changes the crystal's net moment by −2.49 μB.", "On Al the Co would change the volume by −4.7 Å³, has a moment of 1.80 μB along the host's, and has 4 Mn at 2.55 Å and 5 Ge at 2.55 to 2.66 Å. On Ge it would change the volume by −5.0 Å³, has a moment of 1.46 μB along the host's, and has 4 Mn at 2.45 Å and 5 Al at 2.49 to 2.53 Å.", "No site between the atoms was calculated. Each cell was relaxed again after the Co had been pushed 0.3 Å off its place, so that no symmetry could hold it. That gained no more than 0.02 eV. A lower form may still have been missed. Zero-point motion and the entropy of vibrations are left out."]}, "run_times": {"this_property": ["Choice of a supercell: 4 s on 16 vCPUs (AMD EPYC).", "r²SCAN single point (6 atoms, 1,536 k-points, spin-polarised): 21 s on 4 vCPUs (Intel Xeon 6975P-C).", "r²SCAN single point, 2 runs (6 atoms, 1,536 k-points, spin-polarised): 19 to 20 s each on 4 vCPUs (AMD EPYC).", "r²SCAN single point, 9 runs (48 atoms, spin-polarised): from 33 s (3×3×3 k-mesh) to 2.6 min (192 k-points) on 16 vCPUs (AMD EPYC), summing to 12 min.", "r²SCAN relaxation in a fixed cell, 9 runs (48 atoms, 3×3×3 k-mesh, spin-polarised): from 37 s (4 steps) to 1.9 min (5 steps) on 16 vCPUs (AMD EPYC), summing to 10 min.", "Together these used 6.0 vCPU-hours.", "Its runs, timed or not, include those on the perfect crystal, but not any shared ones behind its elements' energies and its competing phases."]}}